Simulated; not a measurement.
{"formula": "Mo2N", "space_group": "I4_1/amd", "property": "dilute substitutional solute", "of": {"solute": "Cu"}, "method": {"name": "r²SCAN supercell, relaxed in a fixed cell and corrected for its strain", "program": "dft", "known_error": "In pure non-magnetic metals, plain r²SCAN missed 22 measured heats of solution by 0.13 eV on average and up to 0.5, 32 changes of volume by 0.6 Å³ and up to 3.8, with transition metals' the worst, and 18 bindings with a vacancy by 0.07 eV and up to 0.2, and all three heats at saturation were 0.3 to 0.7 eV too high; no compound was checked."}, "notes": ["One atom of Cu took the place of one of Mo or N in a supercell of 72 atoms that repeats every 9.9 Å, and the atoms were relaxed in the fixed cell. Each of two unlike sites was calculated.", "No site between the atoms was calculated. Each relaxation kept its starting symmetry, so a lower form with less would have been missed. Zero-point motion and the entropy of vibrations are left out.", "The remaining notes are on the crystal's structure and ground state.", "A real form can lie above another if it is made at high pressure or temperature. DFT can also misrank two forms, as r²SCAN puts rutile above anatase, and hcp Co above bcc."], "caution": "The crystal's structure or ground state is in some doubt; see the notes after the results.", "values": {"replaces": "Mo", "heat_of_solution_from_its_element_eV": 0.85, "chemical_potential_of_the_replaced_atom_for_that_heat_from_its_element_eV": 0.0, "heat_of_solution_at_saturation_eV": 0.85, "change_of_volume_Å3_per_solute_atom": -0.8}, "structure": {"origin_choice": 2, "cell": {"a": 4.256, "c": 7.922}, "sites": [["Mo", "8e", 0, 0.25, 0.1386], ["N", "4a", 0, 0.75, 0.125]], "relaxed_in": "r²SCAN", "starting_structure": "a measured one from the Crystallography Open Database"}, "ground_state": {"method": "r²SCAN", "program": "dft", "energy_above_hull_meV_per_atom": 44, "magnetic_order": "none"}, "notes_on_the_results": {"notes": ["Its heat of solution on Mo is 0.85 eV, counted from fcc Cu (space group Fm-3m). That is for the growth of the host that favours the solute most, with a chemical potential, counted from the element at 0 K, of 0.00 eV for Mo, in equilibrium with solid Mo₅N₆ (structure by analogy). It would be 3.68 eV on N, in the growth that favours each. None of the compounds of Cu that were calculated would form first in that growth, so the heat at saturation is the same. The higher that is, the less dissolves. The host lies 44 meV per atom above its competing phases, which set the chemical potentials. Its own atoms' are on average that much higher, and one element's may be several times that, which would shift the heats.", "Relaxing moves the nearest atoms: 3 N by between 0.19 Å inwards and 0.03 Å outwards. By the cell's stress and the host's bulk modulus, each atom of Cu would shrink the crystal by 0.8 Å³, or 7% of a mean atom's volume. The Cu has next to no moment.", "The remaining notes are on the crystal's structure and ground state.", "Another structure of this formula, one built by analogy with a form of Tc₂N, in space group P6_3/mmc, lies 25 meV per atom below the crystal."]}, "run_times": {"this_property": ["Choice of a supercell: 2 s on 16 vCPUs (Intel Xeon).", "r²SCAN single point, 9 runs: from 18 s (6 atoms, 2,160 k-points) to 6.0 min (72 atoms, 180 k-points) on 16 vCPUs (AMD EPYC), summing to 28 min.", "r²SCAN relaxation in a fixed cell, 4 runs (72 atoms, 3×3×3 k-mesh): from 2.5 min (8 steps) to 3.8 min (9 steps) on 16 vCPUs (AMD EPYC), summing to 13 min.", "Together these used 11 vCPU-hours.", "Its runs, timed or not, include those on the perfect crystal, but not any shared ones behind its elements' energies and its competing phases."]}}